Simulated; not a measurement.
{"formula": "BiZnCrO5", "space_group": "P2_1/c", "property": "effective masses", "method": {"name": "r²SCAN+U without spin–orbit coupling or phonons, as the bare bands' conductivity masses, averaged over each edge's carriers at 300 K", "program": "The DFT code and BoltzTraP2 26.3.1"}, "notes": ["A carrier's mass is the harmonic mean over directions.", "The distance to the next band is the least at one k-point, among the states within 0.1 eV of the edge.", "A density-of-states mass is that of one band with both spins which would hold as many carriers.", "The moments are held in their order, which a real crystal may have lost at 300 K. Another order, even of nearly the same energy, can halve or double a heavy mass.", "These masses can depend strongly on the U, and with the same U two codes differed by a quarter in one of our tests. Real carriers in such a crystal may hop as small polarons, which are left out.", "Coordinates of k are in the reciprocal axes of the conventional cell.", "The remaining notes are on the crystal's structure and ground state.", "r²SCAN+U can choose the wrong magnetic order, or give one to a crystal that really has none."], "caution": "Some of these results are doubtful; see the notes after them.", "structure": {"cell": {"a": 5.273, "b": 11.558, "c": 7.919, "beta": 113.86}, "sites": [["Bi", "4e", 0.0685, 0.1045, 0.1731], ["Zn", "4e", 0.4412, 0.0821, 0.8275], ["Cr", "4e", 0.194, 0.6458, 0.9734], ["O", "4e", 0.1516, 0.179, 0.6417], ["O", "4e", 0.2457, 0.5771, 0.1716], ["O", "4e", 0.2369, 0.026, 0.9842], ["O", "4e", 0.3025, 0.7101, 0.5109], ["O", "4e", 0.3097, 0.5782, 0.8329]], "relaxed_in": "r²SCAN+U (U = 1 eV on Cr)", "starting_structure": "a calculated one from the Alexandria database"}, "values": {"electron_mass_mₑ": 4.9, "electron_masses_by_direction_mₑ": {"at 14° from [10−1]": 3.5, "at 10° from [101]": 4.5, "along b": 9.8}, "electron_density_of_states_mass_mₑ": 4.9, "effective_density_of_conduction_states_at_300_K_per_cm3": 2.7e+20, "conduction_bottom_at": "zone-boundary point k = (0, 0.5, 0)", "distance_to_the_next_conduction_band_of_its_spin_eV": 0.0, "distance_to_the_conduction_bottom_of_the_other_spin_eV": 0.88, "hole_mass_mₑ": 5.5, "hole_masses_by_direction_mₑ": {"at 5° from [10−1]": 3.0, "along b": 9.0, "at 20° from [101]": 9.8}, "hole_density_of_states_mass_mₑ": 6.0, "effective_density_of_valence_states_at_300_K_per_cm3": 3.7e+20, "valence_top_at": "near k = (0.45, 0.19, −0.19)", "distance_to_the_next_valence_band_of_its_spin_eV": 0.0, "distance_to_the_valence_top_of_the_other_spin_eV": 1.52}, "ground_state": {"method": "r²SCAN+U", "program": "dft", "energy_above_hull_meV_per_atom": 80, "magnetic_order": "ferromagnetic"}, "notes_on_the_results": {"notes": ["Two bands of one spin meet at the conduction bottom, to within 5 meV.", "The gap of these bands, 0.56 eV, is well under HSE06's, 1.98, but HSE06 can overstate the gaps of such compounds, so either may be the nearer.", "The real crystal may be a metal, without these band edges.", "The remaining notes are on the crystal's structure and ground state.", "The ground state's band edges weren't searched for again with spin–orbit coupling, so its gap with that may be too wide.", "In our tests on oxides of tetravalent or pentavalent Cr, so narrow a gap in r²SCAN with a U was typically a quarter of HSE06's. So it may be several times too narrow, though the only one that we could set against measurement was too wide."], "on_the_method": {"known_error": "We have no test on magnets or on bands as narrow as its electrons' and holes', whose masses depend strongly on the functional and the U, and whose real carriers often hop as small polarons."}}, "run_times": {"this_property": ["r²SCAN+U single point with band energies, 7 runs (32 atoms, 96 k-points, spin-polarised): from 34 s (bands at 12 k-points) to 3.8 min (bands at 320 k-points) on 16 vCPUs (AMD EPYC), summing to 13 min.", "BoltzTraP2, band interpolation and Boltzmann transport (32 atoms, 8 bands, 559 irreducible k-points): 18 s on 4 vCPUs (AMD EPYC).", "Together these used 3.4 vCPU-hours."]}}